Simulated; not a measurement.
{"material": "amorphous P₀.₉Pr₀.₁O₂.₄ on GaN", "family": "amorphous insulators on GaN and silicon carbide", "design": {"channel": "GaN", "host": "P", "guest": "Pr", "share": 0.1, "nitrogen": 0}, "what": "one cell of amorphous P₀.₉Pr₀.₁O₂.₄", "formula": "Pr3O77P29", "method": "Quenched from the melt with the learned potential PET-MAD, which also gave the vibrations, and relaxed with its cell in r²SCAN (our DFT code). The gap with vibrations is from one snapshot, so its difference from the gap at rest is noisy. A gap is at Γ. It passes over one filled level for every 20 anions, and up to as many empty ones that are spread over fewer than ten atoms. The optical permittivity is from r²SCAN in VASP.", "check_against_measurements": {"summary": "Barriers for holes were compared with 18 photoemission values from three groups, mostly of simple oxides on GaN. A change of insulator within one group's values was 0.63 eV off, against 1.03 eV for predicting no change, but among the metal oxides alone it was hardly better than predicting no change. Barriers for electrons failed the same check (1.6 eV off, no better than no change), and oxynitrides, the interface's own dipole and the other properties are unchecked.", "properties": {"barrier for holes": {"bar": "missed, with an error in a change of 0.63 eV, where 0.5 was allowed and predicting no change gives 1.03", "least_change_taken_as_resolved": "0.65 eV"}}, "failed": {"barrier for electrons": "an error in a change of 1.63 eV, against a bar of 0.50 and 1.60 for predicting no change"}}, "known_limit": "Against 12 measured cases on GaN and SiC, ten of this method's conduction edges were within about 0.8 eV, as often high as low. MgO's was about 3 eV too low, and that of an oxide of Al and Ti 1.5 eV too high. So a change in the barrier for electrons between insulators was no better than predicting none. Where our DFT code holds a lanthanide's 4f shell in the core, it uses pslibrary's PAW files with an added f projector. That projector was set by agreement with VASP, so a repeat in VASP isn't wholly independent.", "caveats": ["The learned potential treated Pr as La. DFT has Pr with its 4f shell in the core, so the edges leave out any 4f levels.", "By our own rule, a cell is partly crystallised if its cations' strongest Bragg peak is over half a perfect crystal's. Glassy ones have 0.15 to 0.4 of it, and some lie between.", "The hybrid's gaps of these glasses can miss those of real films by about 2 eV either way. Silica's is 9.9 eV against a measured 8.9 (Afanas'ev and Stesmans, 2000), and MgO's barriers on GaN are 2.3 eV for holes and 0.1 for electrons, against a measured 1.2 and 2.8 (Supardan and colleagues, 2019)."], "quench_ps": 14.1, "partly_crystallised": false, "density_g_cm3": 2.234, "optical_permittivity_zz": 2.095, "gap_ev": {"r2scan": 5.65, "hse06": 6.779, "dielectric_dependent_pbe0": 9.903, "dielectric_dependent_pbe0_with_vibrations": 9.599}, "cations": {"P": {"anions_around": 4.0, "median_bond_angstrom": 1.572}, "Pr": {"anions_around": 6.667, "median_bond_angstrom": 2.418}}, "largest_force_left_ev_angstrom": 0.026, "structure_from_learned_potential": {"lattice_angstrom": [[12.549, 0.0, 0.0], [0.0, 12.549, 0.0], [0.0, 0.0, 12.549]], "sites_fractional": [["P", 0.3071, 0.531, 0.5501], ["O", 0.3229, 0.8594, 0.9052], ["O", 0.8219, 0.3326, 0.9688], ["P", 0.809, 0.1755, 0.3123], ["O", 0.6004, 0.9087, 0.4194], ["O", 0.6986, 0.4164, 0.3074], ["O", 0.5502, 0.8986, 0.7952], ["O", 0.661, 0.074, 0.5177], ["O", 0.1805, 0.5428, 0.5572], ["O", 0.3598, 0.5624, 0.6469], ["O", 0.7247, 0.6017, 0.8895], ["O", 0.6466, 0.2308, 0.9996], ["O", 0.886, 0.7787, 0.7221], ["O", 0.6496, 0.4127, 0.9165], ["O", 0.7834, 0.0556, 0.2949], ["P", 0.2959, 0.9394, 0.2271], ["O", 0.5381, 0.5672, 0.9847], ["O", 0.7295, 0.2144, 0.4009], ["P", 0.0663, 0.2599, 0.6193], ["P", 0.6992, 0.335, 0.9999], ["O", 0.7736, 0.3147, 0.7464], ["P", 0.843, 0.2473, 0.6847], ["P", 0.8102, 0.0604, 0.7979], ["O", 0.0973, 0.5072, 0.0055], ["O", 0.777, 0.8705, 0.2154], ["O", 0.2738, 0.436, 0.3026], ["O", 0.1064, 0.4462, 0.2012], ["O", 0.9848, 0.3551, 0.0838], ["P", 0.9604, 0.8748, 0.7503], ["Pr", 0.1574, 0.9518, 0.9591], ["O", 0.528, 0.7507, 0.6567], ["O", 0.619, 0.0069, 0.1911], ["O", 0.7654, 0.6667, 0.6005], ["P", 0.3812, 0.0748, 0.3795], ["P", 0.6299, 0.5375, 0.8983], ["O", 0.3485, 0.983, 0.1288], ["O", 0.1149, 0.3585, 0.558], ["O", 0.5302, 0.0184, 0.9543], ["O", 0.9876, 0.9616, 0.4493], ["O", 0.1702, 0.1314, 0.0341], ["P", 0.3668, 0.4667, 0.3841], ["P", 0.5785, 0.8502, 0.6844], ["O", 0.9233, 0.1872, 0.3386], ["O", 0.7715, 0.2454, 0.2176], ["P", 0.8771, 0.0645, 0.0231], ["P", 0.0813, 0.4756, 0.5191], ["P", 0.2223, 0.181, 0.7804], ["O", 0.4656, 0.0571, 0.4736], ["O", 0.2318, 0.6311, 0.1756], ["P", 0.3977, 0.7812, 0.9518], ["O", 0.0453, 0.8521, 0.8273], ["O", 0.701, 0.3959, 0.1079], ["P", 0.9346, 0.284, 0.993], ["P", 0.6862, 0.1968, 0.5178], ["P", 0.237, 0.2266, 0.0075], ["O", 0.8892, 0.1422, 0.7406], ["P", 0.2532, 0.7365, 0.1329], ["O", 0.9669, 0.9909, 0.0105], ["O", 0.6973, 0.898, 0.9348], ["O", 0.3369, 0.5823, 0.4348], ["O", 0.3634, 0.7314, 0.0599], ["O", 0.5135, 0.8199, 0.9716], ["O", 0.2949, 0.8136, 0.2275], ["O", 0.3294, 0.4142, 0.497], ["O", 0.2776, 0.1052, 0.4304], ["O", 0.4708, 0.4487, 0.3404], ["O", 0.3577, 0.4872, 0.9081], ["O", 0.0976, 0.467, 0.3926], ["O", 0.3677, 0.9565, 0.3313], ["O", 0.9986, 0.2706, 0.898], ["O", 0.8797, 0.9578, 0.8003], ["P", 0.5839, 0.9185, 0.9182], ["O", 0.1856, 0.9834, 0.2485], ["O", 0.6054, 0.2705, 0.5518], ["O", 0.7878, 0.0393, 0.1], ["O", 0.3501, 0.2256, 0.0431], ["O", 0.2308, 0.2559, 0.8857], ["O", 0.0364, 0.7709, 0.5154], ["O", 0.1232, 0.2519, 0.7259], ["O", 0.1429, 0.2827, 0.3177], ["O", 0.8478, 0.8495, 0.5403], ["O", 0.5451, 0.951, 0.6136], ["O", 0.9508, 0.3012, 0.647], ["O", 0.9144, 0.1795, 0.0617], ["O", 0.9977, 0.9252, 0.6437], ["O", 0.799, 0.1982, 0.5774], ["O", 0.9786, 0.5144, 0.551], ["P", 0.5688, 0.9882, 0.4963], ["P", 0.7958, 0.7735, 0.6277], ["O", 0.7068, 0.8512, 0.6758], ["O", 0.1747, 0.8015, 0.0693], ["O", 0.5744, 0.2773, 0.208], ["O", 0.4105, 0.6818, 0.8739], ["P", 0.9755, 0.8692, 0.5238], ["O", 0.175, 0.076, 0.8144], ["P", 0.4442, 0.5615, 0.8936], ["P", 0.6732, 0.3409, 0.2244], ["Pr", 0.4986, 0.1288, 0.1099], ["P", 0.0977, 0.4175, 0.0768], ["O", 0.7048, 0.0611, 0.7518], ["O", 0.8164, 0.0967, 0.9178], ["O", 0.0678, 0.1647, 0.5511], ["O", 0.5383, 0.537, 0.8078], ["P", 0.7331, 0.9761, 0.2029], ["O", 0.1849, 0.3295, 0.0655], ["O", 0.4251, 0.144, 0.2943], ["Pr", 0.0961, 0.0955, 0.3738], ["P", 0.1549, 0.3983, 0.3048], ["O", 0.3149, 0.1892, 0.7116]]}, "structure_after_r2scan": {"lattice_angstrom": [[12.033, 0.17, -0.007], [0.17, 12.404, 0.01], [-0.007, 0.01, 12.716]], "sites_fractional": [["P", 0.2777, 0.6155, 0.5015], ["O", 0.3362, 0.8658, 0.9088], ["O", 0.8169, 0.3333, 0.9823], ["P", 0.8171, 0.1919, 0.3194], ["O", 0.6106, 0.8765, 0.4362], ["O", 0.6675, 0.4287, 0.3121], ["O", 0.5593, 0.913, 0.8031], ["O", 0.67, 0.0496, 0.5235], ["O", 0.176, 0.5503, 0.5469], ["O", 0.3087, 0.7037, 0.5675], ["O", 0.7127, 0.5811, 0.8968], ["O", 0.6488, 0.2171, 0.0198], ["O", 0.903, 0.7702, 0.728], ["O", 0.6315, 0.3927, 0.9222], ["O", 0.8372, 0.0753, 0.2743], ["P", 0.2891, 0.9311, 0.2297], ["O", 0.5149, 0.55, 0.9859], ["O", 0.7173, 0.1898, 0.3983], ["P", 0.0719, 0.2644, 0.6193], ["P", 0.6896, 0.3271, 0.0125], ["O", 0.7619, 0.3157, 0.7375], ["P", 0.8391, 0.2483, 0.6792], ["P", 0.8179, 0.0589, 0.793], ["O", 0.0784, 0.505, 0.0097], ["O", 0.809, 0.8784, 0.2385], ["O", 0.2803, 0.4355, 0.3096], ["O", 0.1058, 0.4453, 0.2025], ["O", 0.9892, 0.3394, 0.0926], ["P", 0.9806, 0.8671, 0.7495], ["Pr", 0.1671, 0.9576, 0.9601], ["O", 0.5339, 0.7398, 0.698], ["O", 0.6417, 0.0211, 0.2309], ["O", 0.7742, 0.6553, 0.6145], ["P", 0.3797, 0.0587, 0.3829], ["P", 0.6133, 0.5197, 0.9019], ["O", 0.3444, 0.9751, 0.1332], ["O", 0.1223, 0.3638, 0.5601], ["O", 0.5471, 0.9914, 0.9839], ["O", 0.9889, 0.9584, 0.4554], ["O", 0.1724, 0.1369, 0.0346], ["P", 0.3469, 0.5416, 0.3427], ["P", 0.5828, 0.8447, 0.7015], ["O", 0.9246, 0.2224, 0.3656], ["O", 0.7714, 0.265, 0.2301], ["P", 0.875, 0.0543, 0.0202], ["P", 0.077, 0.4776, 0.5145], ["P", 0.2287, 0.1828, 0.7827], ["O", 0.4711, 0.0371, 0.4713], ["O", 0.2344, 0.6215, 0.1601], ["P", 0.4033, 0.7744, 0.9512], ["O", 0.0675, 0.8489, 0.8286], ["O", 0.6799, 0.3982, 0.113], ["P", 0.9333, 0.2754, 0.001], ["P", 0.6806, 0.1761, 0.5181], ["P", 0.2451, 0.2287, 0.0066], ["O", 0.8944, 0.1468, 0.7403], ["P", 0.253, 0.7316, 0.1264], ["O", 0.9733, 0.983, 0.0087], ["O", 0.7192, 0.8746, 0.9281], ["O", 0.2521, 0.6315, 0.3767], ["O", 0.3735, 0.7346, 0.0631], ["O", 0.5305, 0.7913, 0.9558], ["O", 0.2853, 0.8043, 0.2266], ["O", 0.3688, 0.5224, 0.468], ["O", 0.274, 0.0901, 0.4375], ["O", 0.4388, 0.5633, 0.2747], ["O", 0.3282, 0.4781, 0.8997], ["O", 0.091, 0.4611, 0.3903], ["O", 0.3662, 0.941, 0.3318], ["O", 0.9964, 0.2607, 0.9052], ["O", 0.8968, 0.9581, 0.7909], ["P", 0.6002, 0.9004, 0.9239], ["O", 0.1763, 0.9814, 0.2531], ["O", 0.5874, 0.2436, 0.5491], ["O", 0.7817, 0.02, 0.0923], ["O", 0.3636, 0.2192, 0.0394], ["O", 0.237, 0.2581, 0.8865], ["O", 0.0529, 0.7616, 0.4991], ["O", 0.1269, 0.2581, 0.7271], ["O", 0.1529, 0.2783, 0.3138], ["O", 0.8576, 0.8365, 0.5476], ["O", 0.5386, 0.933, 0.619], ["O", 0.9483, 0.3047, 0.6411], ["O", 0.9061, 0.1692, 0.0657], ["O", 0.022, 0.9065, 0.6412], ["O", 0.7981, 0.1927, 0.5738], ["O", 0.9671, 0.5119, 0.5458], ["P", 0.5742, 0.9639, 0.5037], ["P", 0.8067, 0.7632, 0.6371], ["O", 0.7149, 0.8458, 0.683], ["O", 0.1729, 0.7985, 0.062], ["O", 0.5612, 0.2744, 0.217], ["O", 0.387, 0.6726, 0.8775], ["P", 0.9877, 0.859, 0.5224], ["O", 0.1769, 0.0791, 0.8156], ["P", 0.4205, 0.5493, 0.8938], ["P", 0.6552, 0.3479, 0.2317], ["Pr", 0.5026, 0.1146, 0.1255], ["P", 0.0957, 0.4159, 0.0805], ["O", 0.7086, 0.059, 0.7464], ["O", 0.8172, 0.0891, 0.9139], ["O", 0.078, 0.1667, 0.5542], ["O", 0.5202, 0.5224, 0.8106], ["P", 0.7592, 0.9832, 0.2168], ["O", 0.1972, 0.3361, 0.0645], ["O", 0.4209, 0.1304, 0.2991], ["Pr", 0.0895, 0.0972, 0.379], ["P", 0.1582, 0.3959, 0.3047], ["O", 0.3271, 0.1865, 0.7173]]}, "run_times": ["r²SCAN and HSE06 on the channel's crystal in our DFT code (4 atoms): 11 s on 16 vCPUs (Intel Xeon).", "melt, quench and vibrations of the glass with PET-MAD, 6 runs (109 atoms): 1,444 to 2,428 s each on 4 vCPUs (AMD EPYC, Intel Xeon).", "r²SCAN relaxation of the glass in our DFT code, 6 runs (109 atoms): 624 to 839 s each on 16 vCPUs (Intel Xeon).", "levels of the glass in our DFT code, once with HSE06 and twice with dielectric-dependent PBE0, 6 runs (109 atoms): 352 to 709 s each on 16 vCPUs (Intel Xeon).", "melt and quench of the insulator on the channel with PET-MAD, 10 runs (286 atoms): 937 to 1,211 s each on 16 vCPUs (AMD EPYC, Intel Xeon).", "r²SCAN relaxation of the stack in our DFT code, 10 runs (376 atoms): 706 to 2,270 s each on 16 vCPUs (Intel Xeon)."]}